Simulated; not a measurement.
{"series": "Exchange of hydroxide, oxide or water for C₆H₆O₂, to give Mo(VI) with 2 × catecholate, at a net charge of q", "what_changes": "the net charge q, by protons", "about": "These values are gathered from the members' own records, and the series may have further members that aren't given here. A pair of members is compared in the methods that have both. The methods disagree on it if two put it in opposite orders, each by more than any stated margin, and it's otherwise too close to tell if one is within that margin. Signs are counted likewise. A percentage is null where the mean size is within the margin. Agreement between methods doesn't show that they're right.", "quantities": [{"quantity": "log₁₀ K of exchange, with 12 outer waters", "methods_and_checks": ["Single points in def2-TZVPD and SMD water, with any CCSD(T) in a local approximation (DLPNO) and near its basis limit, on B3LYP-D4's structures and vibrations of the lowest forms that a learned potential proposed, at 25 °C. Any CCSD(T) has ωB97M-V's outer waters. All methods share their arrangements, which scatter by about 6 kJ/mol a solute, so small differences between members may be chance. We found too few measured constants of this sort to check it. As a rough guide, this is the check of our binding constants. Against 553 binding constants that were measured, or follow from measured constants, ωB97M-V's values with 12 outer waters were 2.5 powers of ten off on average (50% of their mean size), with a mean error of +1.8."], "members": [{"member": "q = 0", "note": "[MoO₂(C₆H₅O₂)(OH)(H₂O)] + C₆H₆O₂ ⇌ [MoO₂(C₆H₅O₂)₂] + 2 H₂O.", "ωB97M-V": -0.8, "PBE0-D3(BJ)": 0.5, "r²SCAN-D4": -1.3}, {"member": "q = −1", "note": "[MoO₂(C₆H₄O₂)(OH)(H₂O)]⁻ + C₆H₆O₂ ⇌ [MoO₂(C₆H₄O₂)(C₆H₅O₂)(H₂O)]⁻ + H₂O.", "ωB97M-V": 2.0, "PBE0-D3(BJ)": 3.3, "r²SCAN-D4": 3.1}, {"member": "q = −2", "note": "[MoO₃(C₆H₄O₂)]²⁻ + C₆H₆O₂ ⇌ [MoO₂(C₆H₄O₂)₂]²⁻ + H₂O.", "ωB97M-V": 5.5, "PBE0-D3(BJ)": 5.6, "r²SCAN-D4": 7.9}], "agreement": {"margin": 0.5, "all methods": {"on_each_member's_sign": {"agree": 2, "disagree": 0, "too_close_to_tell": 1}, "on_each_pair's_order": {"agree": 3, "disagree": 0}}, "PBE0-D3(BJ) against ωB97M-V": {"on_each_member's_sign": {"agree": 2, "disagree": 0, "too_close_to_tell": 1}, "on_each_pair's_order": {"agree": 3, "disagree": 0}, "mean_difference": 0.9, "mean_absolute_difference_as_percent_of_the_mean_size": 32.5, "mean_absolute_difference_in_changes_between_members_as_percent_of_their_mean_size": 19.0}, "r²SCAN-D4 against ωB97M-V": {"on_each_member's_sign": {"agree": 3, "disagree": 0}, "on_each_pair's_order": {"agree": 3, "disagree": 0}, "mean_difference": 1.0, "mean_absolute_difference_as_percent_of_the_mean_size": 48.2, "mean_absolute_difference_in_changes_between_members_as_percent_of_their_mean_size": 46.0}}}, {"quantity": "log₁₀ K of exchange, with no outer waters", "methods_and_checks": ["Single points in def2-TZVPD and SMD water, with any CCSD(T) in a local approximation (DLPNO) and near its basis limit, on B3LYP-D4's structures and vibrations of the lowest forms that a learned potential proposed, at 25 °C. Each species' form was chosen by ωB97M-V, allowing for outer waters, and so needn't be its lowest without them, or in another method. We found too few measured constants of this sort to check it. As a rough guide, this is the check of our binding constants. Against 553 binding constants that were measured, or follow from measured constants, ωB97M-V's values with no outer waters were 9.3 powers of ten off on average (185% of their mean size), with a mean error of +9.3."], "members": [{"member": "q = 0", "note": "[MoO₂(C₆H₅O₂)(OH)(H₂O)] + C₆H₆O₂ ⇌ [MoO₂(C₆H₅O₂)₂] + 2 H₂O.", "ωB97M-V": 0.4, "PBE0-D3(BJ)": 0.8, "r²SCAN-D4": 0.2, "LC-ωPBE-D3(BJ)": 1.2}, {"member": "q = −1", "note": "[MoO₂(C₆H₄O₂)(OH)(H₂O)]⁻ + C₆H₆O₂ ⇌ [MoO₂(C₆H₄O₂)(C₆H₅O₂)(H₂O)]⁻ + H₂O.", "ωB97M-V": -0.1, "PBE0-D3(BJ)": 0.8, "r²SCAN-D4": 0.7, "LC-ωPBE-D3(BJ)": 0.4}, {"member": "q = −2", "note": "[MoO₃(C₆H₄O₂)]²⁻ + C₆H₆O₂ ⇌ [MoO₂(C₆H₄O₂)₂]²⁻ + H₂O.", "ωB97M-V": 3.2, "PBE0-D3(BJ)": 3.1, "r²SCAN-D4": 5.2, "LC-ωPBE-D3(BJ)": 2.8}], "agreement": {"margin": 0.5, "all methods": {"on_each_member's_sign": {"agree": 1, "disagree": 0, "too_close_to_tell": 2}, "on_each_pair's_order": {"agree": 2, "disagree": 0, "too_close_to_tell": 1}}, "PBE0-D3(BJ) against ωB97M-V": {"on_each_member's_sign": {"agree": 1, "disagree": 0, "too_close_to_tell": 2}, "on_each_pair's_order": {"agree": 2, "disagree": 0, "too_close_to_tell": 1}, "mean_difference": 0.4, "mean_absolute_difference_as_percent_of_the_mean_size": 37.8, "mean_absolute_difference_in_changes_between_members_as_percent_of_their_mean_size": 30.3}, "r²SCAN-D4 against ωB97M-V": {"on_each_member's_sign": {"agree": 1, "disagree": 0, "too_close_to_tell": 2}, "on_each_pair's_order": {"agree": 2, "disagree": 0, "too_close_to_tell": 1}, "mean_difference": 0.867, "mean_absolute_difference_as_percent_of_the_mean_size": 81.1, "mean_absolute_difference_in_changes_between_members_as_percent_of_their_mean_size": 66.7}, "LC-ωPBE-D3(BJ) against ωB97M-V": {"on_each_member's_sign": {"agree": 1, "disagree": 0, "too_close_to_tell": 2}, "on_each_pair's_order": {"agree": 2, "disagree": 0, "too_close_to_tell": 1}, "mean_difference": 0.3, "mean_absolute_difference_as_percent_of_the_mean_size": 45.9, "mean_absolute_difference_in_changes_between_members_as_percent_of_their_mean_size": 36.4}}}, {"quantity": "the product's shortest bond from the centre to that ligand, in Å", "methods_and_checks": ["B3LYP-D4 in C-PCM water, with no outer waters. Each species' form was chosen by ωB97M-V, allowing for outer waters, and so needn't be its lowest without them, or in another method."], "members": [{"member": "q = 0", "note": "In [MoO₂(C₆H₅O₂)₂].", "B3LYP-D4": 1.943}, {"member": "q = −1", "note": "In [MoO₂(C₆H₄O₂)(C₆H₅O₂)(H₂O)]⁻.", "B3LYP-D4": 1.926}, {"member": "q = −2", "note": "In [MoO₂(C₆H₄O₂)₂]²⁻.", "B3LYP-D4": 2.003}]}]}